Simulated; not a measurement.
{"formula": "Ti2Nb3Pd", "space_group": "P-1", "property": "Bader charges", "method": {"name": "r²SCAN, with Bader's analysis of the density", "program": "our DFT code", "known_error": "In our tests on over 100 crystals, our DFT code's and VASP's mean charges of an element differed by 0.01 e in the median, and by about 0.3 e at most, in perchlorates, where our DFT code's match a calculation with all the electrons."}, "notes": ["Sites are numbered by element in the order of the structure's list, and are given only where an element's atoms differ by 0.05 e or more.", "A Bader charge is not an oxidation state: in a salt it's usually smaller, and in an alloy it also counts how the atoms share the space.", "Our own script averages the atoms' charges, and gives any maximum of the density on a bond between two like atoms of a non-metal or metalloid to those atoms.", "Electrons between the atoms, as in an electride, count as an atom's unless the density has a maximum there."], "caution": "The crystal's structure or ground state is in some doubt; see the notes after the results.", "structure": {"cell": {"a": 2.804, "b": 7.936, "c": 9.579, "alpha": 106.37, "beta": 95.22, "gamma": 90.75}, "sites": [["Ti", "2i", 0.1343, 0.3781, 0.3785], ["Ti", "2i", 0.2159, 0.955, 0.6204], ["Nb", "2i", 0.0431, 0.7947, 0.131], ["Nb", "2i", 0.2916, 0.5436, 0.8752], ["Nb", "2i", 0.3768, 0.1258, 0.1339], ["Pd", "2i", 0.4626, 0.7108, 0.3838]], "relaxed_in": "r²SCAN", "starting_structure": "a calculated one from the Alexandria database"}, "values": {"mean_charges_e": {"Ti": 0.83, "Nb": -0.06, "Pd": -1.5}, "charges_of_unlike_sites_e": {"Nb1": 0.04, "Nb2": 0.07, "Nb3": -0.28}, "mean_basin_volumes_Å3": {"Ti": 12.6, "Nb": 18.1, "Pd": 22.1}}, "ground_state": {"method": "r²SCAN", "program": "our DFT code", "energy_above_hull_meV_per_atom": 92, "magnetic_order": "ferrimagnetic", "kind_of_order_is_decided_in_this_method": false}, "notes_on_the_results": {"notes": ["The remaining notes are on the crystal's structure and ground state.", "DFT often gives a metal weak moments that the real one lacks, so this one's may not be real."]}, "run_times": {"this_property": ["Our DFT code, r²SCAN single point with Bader charges (12 atoms, 500 k-points, spin-polarised): 3.5 min on 16 vCPUs (Intel Xeon)."]}}